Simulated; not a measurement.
{"title": "GaCl(g) → GaCl*, on InP(110)", "sort": "adsorption of a growth species", "process": "epitaxy on InP from the vapour, or its doping, pretreatment or contamination", "equation": "GaCl(g) → GaCl*", "surface": "InP(110): unreconstructed, and the face of cleavage rather than the usual one of growth. It is clean. In the equation, * marks a group on the surface.", "molecules": ["gallium monochloride"], "series": [{"series": "adsorption of a growth species, as the reaction changes (crystal: InP; face: (110); cover: none)", "what_changes": "the reaction", "here": "GaCl(g) → GaCl*"}, {"series": "adsorption of a growth species, as the face changes (reaction: GaCl(g) → GaCl*; crystal: InP; cover: none)", "what_changes": "the face", "here": "(110)"}, {"series": "adsorption of a growth species, as the crystal changes (reaction: GaCl(g) → GaCl*; face: (110); cover: none)", "what_changes": "the crystal", "here": "InP"}], "method": {"slab": "The slab has 5 atomic layers, and was built at the bulk's r²SCAN+rVV10 lattice constants. Its lowest layer is held, as is the underside's ending of H. The top's reconstruction and cover were chosen, and weren't tested against others. For this record DFT relaxed all but the 24 held atoms of the slab's 72 (In₃₀P₃₀H₁₂), in a periodic cell of 12.49 by 11.77 Å at 90° (1.47 nm²) that is 25 Å high. Any DFT that went into making the slab beforehand, as for its lattice constants, was done in our DFT code, another plane-wave PAW code.", "dft": "Plane-wave PAW DFT in VASP 6.6.1, with a cutoff of 500 eV, a 2×2 mesh of k-points shifted from Γ by 0.5 and 0.5 of a step, Gaussian smearing of 0.02 eV and a dipole correction. Each gas is one molecule in a box, at the same cutoff. The PAW datasets are VASP's Cl_h, Ga_d, H_GW, In_d and P_h, whose projectors are applied in real space on slabs. Structures were converged on r²SCAN+rVV10's own forces, to 0.03 eV/Å unless a doubt says otherwise, by our optimiser, in which a learned potential only chooses the next point. Each energy is then a single point from a fresh start, with its total moment held at a whole number. Where a closed shell on a slab had orbitals that polarise easily, or a narrow gap, a start with opposed moments was tried too, and a triplet if that won, if the gap was narrow or, in r²SCAN+rVV10, if one atom had filled and empty levels close together. A molecule with a small gap was tried at other total moments. Other methods began from r²SCAN+rVV10's moments, and on a slab kept an open shell's total. The lowest state is given, and that search can miss a lower one. The values in HSE06-D3(BJ), rev-vdW-DF2 and RPBE are such single points on r²SCAN+rVV10's structures, and not those methods' own minima or saddles. RPBE has no dispersion term, so can put a state that dispersion binds, as it does a large adsorbed molecule, far too high. Short launches in RPBE start each run, seed its spins, and print the charges of r²SCAN+rVV10's orbitals, which they then hold still. Their energies and forces, of which VASP can warn, aren't used.", "search": "Where a state's sites or forms were searched, that was done with the potential PET-MAD (PET-MAD-S 1.6, learned from r²SCAN without spin), with D3(BJ) added. DFT relaxed the lowest few, and its lowest is given, passing over any that were seen to have split or swapped atoms. A lower form may exist."}, "known_errors": ["This sort of step hasn't been checked against measurements. Where 17 of our saddles' energies from the gas were set against experiments, mostly for small molecules on silicon and metals, r²SCAN+rVV10 was off by 0.38 eV on average (70% of their mean size), and too low in 16. On the same structures the error was 0.30 eV (55%) in rev-vdW-DF2, 0.28 eV (51%) in RPBE. These checks, and any counts of repeated searches, are from calculations in our DFT code, another code. On our DFT code's structures for 81 cases, VASP's barriers and energies differed from that code's by a mean 0.016 eV in r²SCAN+rVV10 (1.4% of their mean size), by 0.009 eV or less in HSE06-D3(BJ) and RPBE (under 1%), and by 0.031 eV in rev-vdW-DF2 (3%). In the 38 quickest of 64 cases that were repeated whole, r²SCAN+rVV10's values differed by a median 0.013 eV (1%). But three of those searches ended with another path or site, and had values up to fourfold, or 1.5 eV, apart.", "In our DFT code, a finer k-mesh moved barriers and reaction energies by under 0.01 eV on average (under 1%), and by 0.17 eV at most.", "Energies are electronic ones, extrapolated to no smearing, with no zero-point, thermal or entropy terms and no spin–orbit coupling. They hold for this slab and coverage, and the slab's size wasn't varied for this case."], "values": [{"quantity": "adsorption energy", "definition": "The energy with the molecule in the lowest place that was found, less that of the surface and the molecule apart, so it's negative where it binds. No path from the gas was calculated.", "eV": {"r²SCAN+rVV10": -1.56, "HSE06-D3(BJ)": -1.59, "rev-vdW-DF2": -1.3, "RPBE": -0.59}, "agreement": "The slab's 3 methods with dispersion agree on the sign, and span 0.29 eV, or 19% of r²SCAN+rVV10's value. RPBE, without dispersion, has the same sign as r²SCAN+rVV10."}], "notes": ["HSE06-D3(BJ)'s exact exchange is on VASP's coarser grid (PRECFOCK = Fast). "], "states": {"about": "All of these are r²SCAN+rVV10's, unless a key names another method. An atom's number is its place in the cell, and a bonded neighbour is any atom within about 1.3 times the sum of the covalent radii, which at a saddle can be a mere contact. A slab's gap and edges are those of the whole thin slab at its k-points, surface states and underside included, so they aren't the material's own. Those points omit Γ, so they can overstate even the slab's gap, and serve only to compare states. Where a molecule has no bound empty level, its LUMO is a state of its box. The dipole is the whole cell's, and is positive where its positive end is on top. Bader's charges are from VASP's smooth valence density, in basins that critic2 found, and in tests lay up to 0.23 e from those of our DFT code (about 6% of Si's, and 10% of H's). ", "each": [{"state": "the surface", "formula": "In₃₀P₃₀H₁₂", "forms_relaxed_by_dft": 1, "gap_eV": {"r²SCAN+rVV10": 1.96, "HSE06-D3(BJ)": 2.37}, "band_edges_from_the_vacuum_eV": {"r²SCAN+rVV10": {"highest_filled": -5.62, "lowest_empty": -3.66}, "HSE06-D3(BJ)": {"highest_filled": -5.83, "lowest_empty": -3.46}}, "dipole_e_Å": -0.01}, {"state": "GaCl in the gas", "formula": "GaCl", "bonded_neighbours_Å": {"Ga1": "Cl2 2.21", "Cl2": "Ga1 2.21"}, "bader_charges_e": {"Ga1": 0.64, "Cl2": -0.64}, "homo_lumo_gap_eV": {"r²SCAN+rVV10": 4.63, "HSE06-D3(BJ)": 5.14}}, {"state": "GaCl on the surface", "formula": "GaIn₃₀P₃₀H₁₂Cl", "forms_relaxed_by_dft": 4, "bonded_neighbours_Å": {"Ga73": "Cl74 2.39, P10 2.49, In7 2.91", "Cl74": "Ga73 2.39, In8 2.65"}, "bader_charges_e": {"Ga73": 0.57, "Cl74": -0.64}, "gap_eV": {"r²SCAN+rVV10": 1.87, "HSE06-D3(BJ)": 2.29}, "band_edges_from_the_vacuum_eV": {"r²SCAN+rVV10": {"highest_filled": -5.55, "lowest_empty": -3.68}, "HSE06-D3(BJ)": {"highest_filled": -5.77, "lowest_empty": -3.48}}, "dipole_e_Å": 0.0, "positions_Å": "In7 0.10 5.61 15.57; In8 4.15 5.53 15.56; P10 2.00 10.07 15.80; Ga73 1.46 7.86 16.81; Cl74 3.71 7.35 17.43"}]}, "run_times": ["relaxations with the learned potential PET-MAD and D3(BJ) (74 atoms): 121 s on 8 vCPUs (AMD EPYC).", "r²SCAN+rVV10 relaxation in VASP, with the learned potential PET-MAD choosing the steps, 5 runs (72 to 74 atoms): 860 to 2,554 s each on 32 vCPUs (AMD EPYC, Intel Xeon).", "r²SCAN+rVV10 single point in VASP, after a rough start in RPBE, 5 runs (72 to 74 atoms): 523 to 961 s each on 32 vCPUs (AMD EPYC, Intel Xeon).", "rev-vdW-DF2 single point in VASP, after a rough start in RPBE, 2 runs (72 to 74 atoms): 433 to 458 s each on 32 vCPUs (AMD EPYC, Intel Xeon).", "RPBE single point in VASP, after a rough start in RPBE, 2 runs (72 to 74 atoms): 346 to 408 s each on 32 vCPUs (AMD EPYC).", "HSE06-D3(BJ) single point in VASP, after a rough start in RPBE, 2 runs (72 to 74 atoms): 1,758 to 6,502 s each on 32 vCPUs (AMD EPYC).", "r²SCAN+rVV10 relaxation of a molecule in VASP, with the learned potential PET-MAD choosing the steps (2 atoms): 158 s on 8 vCPUs (AMD EPYC).", "r²SCAN+rVV10 single point of a molecule in VASP, after a rough start in RPBE (2 atoms): 181 s on 8 vCPUs (AMD EPYC).", "rev-vdW-DF2 single point of a molecule in VASP, after a rough start in RPBE (2 atoms): 80 s on 8 vCPUs (AMD EPYC).", "RPBE single point of a molecule in VASP, after a rough start in RPBE (2 atoms): 27 s on 8 vCPUs (AMD EPYC).", "HSE06-D3(BJ) single point of a molecule in VASP, after a rough start in RPBE (2 atoms): 45 s on 8 vCPUs (AMD EPYC)."]}